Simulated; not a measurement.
{"formula": "Pt2TiAl", "space_group": "C2/m", "property": "relaxed structure and formation energy", "method": {"name": "r²SCAN", "program": "our DFT code", "known_error": "On alloys and other crystals with few anions or none in our tests, it missed measured formation enthalpies by 0.05 eV per atom and volumes by 1.5% on average. Its competing phases and elements may have used any of our builds. Put on one zero, their energies agreed within 0.13 meV per atom in nine of ten, but about one magnetic run in fifty ended in another state."}, "notes": ["A learned potential took the relaxation's first steps, and DFT finished it. No distortion of lower symmetry was looked for, except any that an order of spins or orbitals brings, so the crystal may be unstable against one.", "The values with spin–orbit coupling rest on a further run, with no atom moved and the spins started along c. All the others leave it out. In our tests on six compounds, our DFT code and VASP differed by 0.01 eV per atom on average in the coupling's effect on the formation energy.", "The hull is built from a list of measured and predicted phases of these elements, in the same method. Most of those were relaxed by a learned potential and then loosely by DFT, which in a few left the potential's cell as it was.", "In our tests the cohesive energies of 22 transition metals missed by 0.4 eV per atom on average, and a compound carries its elements' errors in proportion.", "The states at the Fermi level are averaged over about 0.1 eV.", "The formation energy is relative to fcc Pt, ω-Ti (lower in r²SCAN than its usual form) and fcc Al.", "r²SCAN can give a metal moments that are too large, or that the real one lacks, and can choose the wrong order."], "values": {"formation_energy_eV_per_atom": -1.017, "energy_above_hull_meV_per_atom": 40, "cohesive_energy_eV_per_atom": 5.93, "band_gap_eV": 0.0, "states_at_fermi_level_per_eV_per_atom": 0.35, "unenhanced_sommerfeld_coefficient_mJ_per_K2_per_mol_of_atoms": 0.82, "density_g_per_cm3": 12.88, "volume_Å3_per_atom": 14.99, "magnetic_order": "antiferromagnetic", "kind_of_order_is_decided_in_this_method": true, "net_moment_μB_per_formula_unit": 0.0, "formation_energy_with_spin_orbit_eV_per_atom": -0.996, "band_gap_with_spin_orbit_eV": 0.0, "states_at_fermi_level_with_spin_orbit_per_eV_per_atom": 0.37, "dimensions_of_bonding": 3, "is_polar": false, "nearest_neighbours_Å": {"Pt–Al": 2.58, "Ti–Ti": 2.6}, "neighbours": {"Pt": "4 Al at 2.58 to 2.76 Å, 4 Ti at 2.73 to 2.83 Å and 5 Pt at 2.79 to 3.14 Å", "Ti": "2 Ti at 2.60 and 2.98 Å, 8 Pt at 2.73 to 2.83 Å and 2 Al at 2.85 and 3.05 Å", "Al": "8 Pt at 2.58 to 2.76 Å, 2 Ti at 2.85 and 3.05 Å and 1 Al at 2.99 Å"}, "lowest_mixture_of_other_formulas": [{"formula": "PtAl", "space_group": "P2_13", "share_of_atoms": 0.5, "formation_energy_eV_per_atom": -1.11, "structure_is_from": "the Materials Project"}, {"formula": "TiPt", "space_group": "P2_1/m", "share_of_atoms": 0.5, "formation_energy_eV_per_atom": -1.005, "structure_is_by_analogy": true}], "energy_above_that_mixture_meV_per_atom": 40}, "structure": {"cell": {"a": 8.446, "b": 6.887, "c": 4.141, "beta": 95.31}, "sites": [["Pt", "8j", 0.1227, 0.225, 0.25], ["Ti", "4i", 0.3893, 0, 0.2606], ["Al", "4i", 0.1396, 0, 0.7493]], "relaxed_in": "r²SCAN", "before_relaxation": {"source": "a calculated one from the Alexandria database", "space_group": "C2/m", "cell": {"a": 8.51, "b": 6.918, "c": 4.167, "beta": 95.43}, "sites": [["Pt", "8j", 0.1219, 0.2258, 0.2509], ["Ti", "4i", 0.3888, 0, 0.2598], ["Al", "4i", 0.1415, 0, 0.7507]]}}, "notes_on_the_results": {"notes": ["Another structure of this formula, one built by analogy with a form of TiPt₂Zn, in space group Pmmn, lies 36 meV per atom below the crystal. That structure has a formation energy of −1.053 eV per atom and 15.0 Å³ per atom, and is listed with 8 atoms in its primitive cell. On its own mesh of k-points, that structure's gap is zero in r²SCAN."]}, "run_times": {"relaxation_and_ground_state": ["The learned potential PET-MAD, first guess at the structure, which DFT may not use (8 atoms): 19 s on 4 vCPUs (AMD EPYC).", "Our DFT code, r²SCAN single point, 3 runs (8 atoms): from 17 s (90 k-points, spin-polarised) to 40 s (300 k-points, spin-polarised, light settings) on 4 vCPUs (Intel Xeon), summing to 80 s.", "Our DFT code, r²SCAN single point, 10 runs (spin-polarised): from 9 s (8 atoms, 320 k-points, light settings) to 51 s (16 atoms, 360 k-points) on 16 vCPUs, summing to 3.7 min.", "Our DFT code, r²SCAN relaxation, 3 runs (spin-polarised): from 28 s (8 atoms, 336 k-points, 6 steps) to 45 s (16 atoms, 360 k-points, 5 steps) on 16 vCPUs (Intel Xeon), summing to 2.0 min.", "Our DFT code, r²SCAN single point (8 atoms, 300 k-points, spin-polarised, light settings): 4.2 min on 4 vCPUs (Intel Xeon).", "Our DFT code, r²SCAN single point, 5 runs (16 atoms, spin-polarised, light settings): from 39 s (150 k-points) to 3.9 min (160 k-points) on 16 vCPUs (Intel Xeon), summing to 9.5 min.", "Our DFT code, r²SCAN single point with band energies (16 atoms, 360 k-points, bands at 281 k-points, spin-polarised): 50 s on 16 vCPUs (Intel Xeon).", "Our DFT code, r²SCAN single point with density of states (16 atoms, 84 k-points, 672-point k-mesh for the density of states, spin-polarised): 46 s on 16 vCPUs (Intel Xeon).", "Our DFT code, r²SCAN+SOC single point with density of states (16 atoms, 84 k-points, 672-point k-mesh for the density of states): 2.0 min on 16 vCPUs (Intel Xeon).", "Together these used 5.4 vCPU-hours."]}}